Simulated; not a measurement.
{"formula": "CoHf6Cl15", "space_group": "Im-3m", "property": "band gap", "method": {"name": "HSE06, without phonons or spin–orbit coupling, but for the values that name the coupling", "program": "dft", "known_error": "In our tests on eight compounds of Cr, Fe, Co or Ni without moments, HSE06's gap was always wider than the measured one, by 0.5 to 2.3 eV, about as much as it lay above plain r²SCAN's."}, "notes": ["If this gap lies between the filled and the empty d levels of Co, HSE06 may overstate it, since in pyrite it sets such levels over 1 eV farther apart than GW does (Zhang and Jiang, 2021, Front. Chem. 9, 747972).", "The change that spin–orbit coupling makes to the gap is from HSE06 made self-consistent with it.", "HSE06's band edges weren't searched for again with the coupling, so its gap with that may really be narrower."], "caution": "The crystal's structure or ground state is in some doubt; see the notes after the results.", "values": {"band_gap_eV": 2.09, "gap_type": "direct", "valence_top_at": "Γ", "conduction_bottom_at": "Γ", "least_direct_gap_eV": 2.09, "band_gap_with_spin_orbit_eV": 1.97, "least_direct_gap_with_spin_orbit_eV": 1.97}, "structure": {"cell": {"a": 10.17}, "sites": [["Co", "2a", 0, 0, 0], ["Hf", "12e", 0.2373, 0, 0], ["Cl", "6b", 0, 0.5, 0.5], ["Cl", "24h", 0, 0.2482, 0.2482]], "relaxed_in": "r²SCAN", "starting_structure": "a guess, made by putting other elements into another crystal's structure, and relaxing or resizing it with learned potentials"}, "ground_state": {"method": "r²SCAN", "program": "dft", "energy_above_hull_meV_per_atom": 0, "band_gap_eV": 1.56, "band_gap_with_spin_orbit_eV": 1.44, "magnetic_order": "none"}, "notes_on_the_results": {"notes": ["The remaining notes are on the crystal's structure and ground state.", "The ground state's band edges weren't searched for again with spin–orbit coupling, so its gap with that may be too wide."]}, "run_times": {"this_property": ["HSE06 single point with band energies (22 atoms, 3×3×3 k-mesh, bands at 3 k-points): 53 s on 16 vCPUs (Intel Xeon).", "HSE06 single point (22 atoms, 2×2×2 k-mesh): 20 s on 16 vCPUs (Intel Xeon).", "HSE06+SOC single point (22 atoms, 2×2×2 k-mesh): 88 s on 32 vCPUs (Intel Xeon).", "Together these used 66 vCPU-minutes."]}}